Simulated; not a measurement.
{"molecule": "AsH2(tBu)", "what": "The cross section and rate for the ionisation of (tert-butyl)arsine by electrons, with its polarisability, in the gas", "formula": "C4H11As", "ligands": {"tBu": "tert-butyl"}, "about": "Each species is calculated as one molecule in vacuum, in its lowest form found. Molecules are chosen to fill series, and some have never been made.", "series": ["The ions of MH2(tBu), in the gas", "The ions of As(tBu)X2, in the gas", "The ions of AsH2X, in the gas", "The ions of AsHₙ(tBu), in the gas"], "method": {"structure": "The lowest form found of the neutral, a singlet, from starts that the learned potential OrbMol-v2 proposed. It was relaxed in ωB97X-D3(BJ), in PySCF.", "cross_section": "The binary-encounter-Bethe (BEB) model of Kim and Rudd (Phys. Rev. A 50, 3954), a formula with no fitted constant, on the binding and kinetic energies of Hartree–Fock orbitals from PySCF 2.15.1. Those are in def2-TZVP. The level with the largest share (96%) of the orbital that ωB97X-D3(BJ)'s ion lacks is moved to ωB97M-V's vertical ionisation energy, as is any that lies above that, and the others keep Hartree–Fock's energies, which are often too deep. The rates depend strongly on those levels, so they're rougher than the peak. It's the total over all the ions that a collision gives, but leaves out excitation followed by autoionisation. Orbitals of like energies are listed together. Atoms beyond Ne have that basis uncontracted, and SBKJC core potentials, after Huo and Kim (Chem. Phys. Lett. 319, 576). Ionisation from those cores is left out.", "on_G₀W₀'s_levels": "The same sum, on ωB97X-D3(BJ)'s orbitals in that basis, with their binding energies from PySCF's G₀W₀ (density-fitted, by analytic continuation), and with no level moved. Each estimates a band of the photoelectron spectrum, without spin–orbit coupling, though beyond about 20 eV a real band often breaks up into satellites. Levels that DFT puts deeper than 40 eV only keep DFT's energies, and are marked so. A level's make-up is Löwdin's, in the free atoms' orbitals.", "dipole_and_polarisability": "ωB97M-V without its VV10 term, in PySCF, with all electrons in x2c-TZVPPall and diffuse functions. The polarisability is the electronic part alone, from the dipole in small static fields."}, "checks_against_measurements": ["On 13 measured peak cross sections of main-group molecules (etchants, CO2 and halides of Si, Ga, Ge and Sn), BEB on Hartree–Fock's levels is off by a mean of 1.54 Å² (20.6%), and it misses the limits that were set beforehand (20% in values, 50% in their differences, and 85% of those with the right sign). Its mean signed error is -9.8%, and its largest is 3.71 Å². Its differences between related molecules are 38% off, and 10 of the 11 that are clearly not zero have the right sign. On those 13, BEB on G₀W₀'s levels is off by 22.7%, and misses the limits too. On 7 more (alcohols, oxides of nitrogen and C2H2), which are too few to judge, the two are off by 12.5% and 20.6%, or 16.1% and 19.5% with a rough value for SiMe4.", "The rates, and the cross sections away from the peak, aren't checked.", "On 240 measured photoelectron bands up to 20 eV, of 50 small closed-shell molecules with no metal (matched in order), G₀W₀ is off by a mean of 0.24 eV (1.6%) and at most 1.0 eV, which passes the limit of 3% that was set beforehand. On 58 measured first bands of closed shells, many with heavy atoms, G₀W₀ is off by a mean of 0.15 eV (1.3%) and at most 0.5 eV, which passes the limit of 3% that was set beforehand. Radicals' aren't checked.", "On 16 measured polarisabilities (of hydrides, halides, three metallocenes and OsO4), ωB97M-V is off by a mean of 0.31 Å³ (3.6%), which passes the limit of 6% that was set beforehand, as do its trends. It had no case like this one, so this counts as unchecked."], "vertical_ionisation_energy_eV": {"ωB97M-V": 9.07, "PBE0-D3(BJ)": 8.96, "r²SCAN-D4": 8.92, "B2GP-PLYP-D3(BJ)": 9.05, "CCSD(T)": 9.17}, "Hartree–Fock_orbitals_[binding_eV,kinetic_eV,electrons]": [[9.4, 18.4, 2, "moved to the ionisation energy"], [11.3, 23.8, 2], [12.7, 26.3, 2], [12.9, 33.5, 2], [13.1, 24.8, 2], [14.1, 28.3, 2], [14.8, 26.0, 4], [16.4, 24.5, 6], [19.7, 30.7, 2], [22.8, 16.2, 2], [25.4, 34.7, 4], [29.7, 33.4, 2], [305.5, 435.9, 8]], "BEB_cross_section_Å²": {"10 eV": 0.212, "12 eV": 0.747, "15 eV": 2.22, "20 eV": 5.7, "30 eV": 10.7, "50 eV": 14.6, "70 eV": 15.2, "100 eV": 14.6, "200 eV": 11.3, "500 eV": 6.48, "1000 eV": 3.89}, "its_peak": {"eV": 70, "Å²": 15.2}, "BEB_rate_coefficient_for_Maxwellian_electrons_m³_per_s": {"kT = 2 eV": {"value": 4.3e-16, "with_the_methods'_highest_and_lowest_ionisation_energies": [4.1e-16, 4.6e-16]}, "kT = 3 eV": {"value": 3.3e-15, "with_the_methods'_highest_and_lowest_ionisation_energies": [3.2e-15, 3.4e-15]}, "kT = 5 eV": {"value": 2.1e-14, "with_the_methods'_highest_and_lowest_ionisation_energies": [2.1e-14, 2.1e-14]}, "kT = 10 eV": {"value": 1.1e-13, "with_the_methods'_highest_and_lowest_ionisation_energies": [1.1e-13, 1.1e-13]}}, "on_G₀W₀'s_levels": {"G₀W₀_levels_[binding_eV,kinetic_eV,electrons,make-up]": [[9.2, 19.5, 2, "63% As 4p"], [10.8, 24.2, 2, "33% C 2p, 32% As 4p"], [12.0, 32.8, 4, "66% C 2p, 27% H 1s"], [12.5, 21.0, 2, "49% H 1s, 29% As 4p"], [13.3, 29.0, 2, "57% C 2p, 42% H 1s"], [14.0, 26.2, 4, "58% C 2p, 36% H 1s"], [15.3, 25.8, 4, "66% C 2p, 27% H 1s"], [15.5, 23.2, 2, "57% C 2p, 29% H 1s"], [17.8, 32.9, 2, "35% C 2p, 30% H 1s"], [20.2, 15.4, 2, "47% As 4s, 24% H 1s"], [22.5, 35.5, 4, "48% C 2s, 33% H 1s"], [25.6, 33.7, 2, "64% C 2s"], [279.6, 435.5, 8, "99% C 1s", "DFT's"]], "BEB_cross_section_Å²": {"10 eV": 0.158, "12 eV": 0.736, "15 eV": 2.65, "20 eV": 6.64, "30 eV": 12.2, "50 eV": 16.2, "70 eV": 16.8, "100 eV": 16.0, "200 eV": 12.3, "500 eV": 7.0, "1000 eV": 4.2}, "its_peak": {"eV": 68, "Å²": 16.8}, "BEB_rate_coefficient_for_Maxwellian_electrons_m³_per_s": {"kT = 2 eV": 4.6e-16, "kT = 3 eV": 3.7e-15, "kT = 5 eV": 2.4e-14, "kT = 10 eV": 1.2e-13}, "agreement": "Its first level, at 9.24 eV, is 2% above ωB97M-V's vertical ionisation energy. Its peak is 10% above that on Hartree–Fock's levels, and its rate at kT = 3 eV is 13% above theirs."}, "in_ωB97M-V": {"dipole_moment_D": 1.03, "mean_polarisability_Å³": 12.7}, "atoms_in_ωB97X-D3(BJ)_Å": "As 0.000 0.000 0.000; H 0.396 1.434 -0.321; H -0.261 0.317 1.465; C -1.868 0.182 -2.128; C -1.885 0.158 -0.595; C -2.618 -1.091 -0.093; C -2.552 1.423 -0.050; H -1.330 1.065 -2.512; H -2.899 0.221 -2.521; H -1.384 -0.718 -2.542; H -2.626 -1.137 1.008; H -3.667 -1.082 -0.436; H -2.149 -2.015 -0.469; H -2.030 2.331 -0.391; H -3.599 1.483 -0.398; H -2.561 1.430 1.051", "run_times": ["ωB97X-D3(BJ) relaxations of a neutral species, with its vibrations, and its single points in four functionals and with spin–orbit coupling, and its ions at that structure, its Hartree–Fock orbitals and its dipole in small fields, in PySCF (16 atoms): 333 s on 8 vCPUs (Intel Xeon).", "ωB97X-D3(BJ) single points of a neutral and its cation, with the neutral's Hartree–Fock orbitals and G0W0 levels, in PySCF (16 atoms): 60 s on 4 vCPUs (Intel Xeon)."]}